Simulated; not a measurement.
{"material": "amorphous La₇₉Mg₂₁ oxide", "family": "amorphous high-κ oxides", "design": {"base": "La", "second": "Mg", "second_percent": 21, "third": null, "third_percent": 0, "fourth": null, "fourth_percent": 0, "nitrogen": 0}, "nominal_atomic_percent": {"La": 32.99, "Mg": 8.77, "O": 58.25}, "method": "The learned potential PET-MAD-S 1.6 cooled 6 melts of about 102 atoms (starting temperature 3700 to 4100 K) at 81 to 90 K/ps, with its pressure corrected to DFT's, to 45% of their starting temperature, and then to 300 K in a few ps. r²SCAN+rVV10 then relaxed each glass's atoms and volume at 0 K. Springs kept the hot anions from pairing. So fast a quench leaves more disorder than a real glass has, and the composition may really crystallise or unmix. VASP then calculated the cells in r²SCAN+rVV10 at one k-point, without spin. A cell counts as relaxed if no force is over 0.15 eV/Å. A learned potential proposes how the ions follow a strain or a field, and directions in which it slides are pinned. That can leave one cell's modulus a fifth too high. The moduli are Voigt's averages, an upper bound. Neighbours are counted within 1.32 times the cation's usual distance to its three nearest anions, and their means are over the cations. The mean bond length averages each kind of bond's median. The formation energy is from the elements' crystals and molecules, whose runs had their own cutoff and k-meshes, with no correction. The electrons' responses are plain r²SCAN's. The spectrum is of independent electrons on a finer mesh, with the empty bands raised by HSE06's shift. Tauc's line is fitted where α is 30,000 to 200,000 per cm, and no gap is given where it ends well below the cells' lowest transitions. The index is at 633 nm, from ε∞ in a finite field, with that spectrum's dispersion.", "check_against_measurements": {"summary": "Against measurements on dense films and bulk glasses of oxides and oxynitrides, this method's mean error, and its root-mean-square error in a change, were: density 1% low and 5% (45 cases); Young's modulus 18% low and 21% (29 cases); index 1% high and 3% (34 cases); dielectric constant κ 3% low and 37% (76 cases); Tauc gap 13% low and 23% (31 cases, and 1 with no value). Over amorphous materials of all sorts, they were 1% high and 2% for 50 bond lengths, and 1% high and 13% for 53 coordination numbers. No formation energy or thermal conductivity was compared.", "properties": {"density": {"bar": "met", "least_change_taken_as_resolved": "12%"}, "Young's modulus": {"bar": "missed, with an error in a change of 21% (23% among films), against a bar of 11% and 64% for predicting no change", "least_change_taken_as_resolved": "26%"}, "refractive index": {"bar": "missed, with an error in a change of 4.1% among films, against a bar of 3.5% and 19% for predicting no change", "least_change_taken_as_resolved": "7%"}, "dielectric constant κ": {"bar": "missed, with an error in a change of 37% (45% among films), against a bar of 15% and 90% for predicting no change", "least_change_taken_as_resolved": "57%"}, "Tauc gap": {"bar": "missed, with an error in a change of 23%, against a bar of 9% and 39% for predicting no change", "least_change_taken_as_resolved": "26%"}, "mean bond length": {"bar": "missed, with an error in a change of 2.7% among films, against a bar of 2% and 22% for predicting no change", "least_change_taken_as_resolved": "4%"}, "mean coordination number": {"bar": "missed, with an error in a change of 13% (15% among films), against a bar of 10% and 69% for predicting no change", "least_change_taken_as_resolved": "17%"}}}, "known_limit": "In the comparison with measurements, five of nine films with much La or Zr had a calculated κ of 1.6 to 1.8 times the measured one, though two of LaLuO₃ had a third too little. So a rise in κ that comes from adding either may not be real.", "density_g_per_cm3": {"mean": 5.817, "standard_error": 0.039, "cells": 6}, "youngs_modulus_gpa": {"mean": 78.153, "standard_error": 2.66, "cells": 6}, "refractive_index": {"mean": 2.034, "standard_error": 0.004, "cells": 4}, "static_dielectric_constant": {"mean": 23.612, "standard_error": 0.511, "cells": 4}, "tauc_gap_ev": {"mean": 4.81, "standard_error": 0.066, "cells": 4}, "mean_coordination": {"mean": 5.91, "standard_error": 0.064, "cells": 6}, "mean_bond_length_angstrom": {"mean": 2.381, "standard_error": 0.003, "cells": 6}, "formation_energy_ev_per_atom": {"mean": -3.48, "standard_error": 0.005, "cells": 6}, "reuss_lower_bound_on_youngs_modulus_gpa": 68.852, "neighbours": {"La": {"O": {"number": 6.332, "median_distance_angstrom": 2.452}}, "Mg": {"O": {"number": 4.333, "median_distance_angstrom": 1.994}}, "O": {"La": {"number": 3.583, "median_distance_angstrom": 2.452}, "Mg": {"number": 0.655, "median_distance_angstrom": 1.994}}}, "spectrum": {"note": "Near and below the gap it includes the defect states that so fast a quench leaves.", "photon_energy_ev": [3.8, 4.3, 4.8, 5.3, 5.8, 6.3, 6.8, 7.3, 7.8], "epsilon_2": [0.0, 0.002, 0.052, 0.303, 1.001, 2.157, 3.922, 5.278, 5.1]}, "notes_on_the_results": {"remarks": ["HSE06's highest filled and lowest empty levels at Γ, which may be a defect's, lie 4.45, 4.28, 4.70, 4.70 eV apart in the cells. It puts the six levels on each side of the gap 1.06 eV further apart, on average, than r²SCAN does.", "Tauc's line is fitted to the cells' mean r²SCAN spectrum of independent electrons, raised by that much, where α is 30,000 to 200,000 cm⁻¹. α first reaches 10,000 cm⁻¹ at 4.95 eV and 100,000 cm⁻¹ at 5.75 eV.", "The cells' own indices are 2.036, 2.035, 2.021, 2.043, and those cells' mean density is 5.762 g/cm³."]}, "run_times": ["melt and quench on the learned potential PET-MAD-S 1.6 (with VASP's single points, to correct its pressure), 6 runs (98 to 103 atoms): 6,915 to 7,200 s each on 4 vCPUs (AMD EPYC).", "r²SCAN+rVV10 relaxation in VASP, 6 runs (98 to 103 atoms): 370 to 1,354 s each on 16 vCPUs (AMD EPYC, Intel Xeon).", "r²SCAN response to a field in VASP, 4 runs (103 atoms): 2,023 to 2,888 s each on 16 vCPUs (AMD EPYC, Intel Xeon).", "r²SCAN+rVV10 force constants in VASP, 4 runs (103 atoms): 556 to 1,017 s each on 16 vCPUs (AMD EPYC).", "r²SCAN+rVV10 elastic constants in VASP, 6 runs (98 to 103 atoms): 1,628 to 2,306 s each on 16 vCPUs (AMD EPYC, Intel Xeon).", "HSE06 levels in VASP, 4 runs (103 atoms): 310 to 603 s each on 16 vCPUs (AMD EPYC, Intel Xeon).", "r²SCAN optical spectrum in VASP, 4 runs (103 atoms): 1,118 to 1,890 s each on 16 vCPUs (AMD EPYC, Intel Xeon)."]}